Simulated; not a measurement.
{"formula": "K4SnO4", "space_group": "P-1", "property": "point defect", "of": {"defect": "interstitial K"}, "method": {"name": "DD-RSH-CAM supercell at one k-point, with the atoms held where r²SCAN left them after a search in PBEsol, and corrected for its size", "program": "VASP 6.6.1, with our DFT code for the band gap and the permittivities, and pydefect 0.10.1 for the correction"}, "notes": ["Charges from +1 to −1 were calculated, in a supercell of 54 atoms whose images lie 10.7 Å apart. There, at one mean-value k-point, away from Γ, VASP relaxed six defect structures with PBEsol, and then, with r²SCAN, the best at each charge that the defect held. A relaxation stops, often at its first step in the second functional, once it is predicted to gain under 4 meV more in the first or 8 meV in the second, and that gain is counted. One that runs out of steps may have up to 50 meV left. The size correction (after Kumagai and Oba) uses a static permittivity of 6.7 to 8.1 by axis.", "Only its likeliest places were calculated, so a lower one may have been missed. Only the nearest neighbours are listed, so longer bonds may be left out.", "The remaining notes are on the crystal's structure and ground state.", "The gap in r²SCAN is typically 20 to 30% too narrow, by our tests."], "caution": "Some of these results are doubtful; see the notes after them.", "structure": {"cell": {"a": 6.502, "b": 6.516, "c": 9.736, "alpha": 71.77, "beta": 79.76, "gamma": 67.15}, "sites": [["K", "2i", 0.2224, 0.4604, 0.1157], ["K", "2i", 0.2417, 0.2622, 0.5258], ["K", "2i", 0.2573, 0.9129, 0.3314], ["K", "2i", 0.2746, 0.0112, 0.9409], ["Sn", "2i", 0.2785, 0.6549, 0.7467], ["O", "2i", 0.0327, 0.7964, 0.8787], ["O", "2i", 0.1324, 0.66, 0.585], ["O", "2i", 0.4641, 0.3419, 0.8544], ["O", "2i", 0.4679, 0.8468, 0.6921]], "relaxed_in": "r²SCAN", "starting_structure": "a measured one from the Crystallography Open Database"}, "values": {"host_band_gap_eV": 6.39, "stable_charges": [1, 0], "transition_levels": [{"charges": "+1/0", "above_valence_band_eV": 6.27, "below_conduction_band_eV": 0.12, "kind": "shallow donor"}]}, "ground_state": {"method": "r²SCAN", "program": "our DFT code", "energy_above_hull_meV_per_atom": 0, "magnetic_order": "none"}, "notes_on_the_results": {"notes": ["VASP then ran DD-RSH-CAM on two of the defect's structures and on the perfect cell, with the atoms held. Those are the states that were stable in r²SCAN or might become so, and the hybrid hasn't tested any other charge. The valence-band top is the perfect cell's highest level, moved by r²SCAN's step from its k-point to the true top, and the gap of 6.4 eV is DD-RSH-CAM's by our DFT code. These values leave out spin–orbit coupling, which hardly changes the ground state's gap. DD-RSH-CAM's share of exact exchange falls from 100% at short range to 37% at long range, which is the inverse of the crystal's electronic permittivity, and is half way between at 0.4 Å.", "As the Fermi level rises through the gap, the defect's charge goes from +1 to 0. (+1/0) is shallow: no deeper state of its electron was found, and a hydrogen-like model with a calculated band mass of 0.47 free-electron masses binds it by roughly 0.12 eV. No negative state was found to be stable in the gap.", "Counting from the valence-band top, the study from r²SCAN's energies, in HSE06's gap of 4.0 eV, has (+1/0) shallow, about 0.12 eV from the conduction-band bottom by a hydrogen-like model.", "At a charge of +1, it has 4 O at 2.66 to 2.87 Å and 4 K at 2.88 to 3.19 Å, and 2 K atoms have moved 0.6 to 0.8 Å away from it.", "In DD-RSH-CAM some of the charge is in a band at a charge of 0, so that state is left out.", "These further numbers aren't settled. A state at a charge of 0 isn't counted, since some of the charge is in a band. If it is counted, then by DD-RSH-CAM's own states, at +1 and 0, (+1/0) lies 0.17 eV below the conduction-band bottom. The energy of so spread an electron depends on the cell. At its one k-point, the perfect crystal's lowest empty level lies 0.50 eV above the conduction-band bottom, and the electron gains up to 0.64 eV by exchange with itself.", "A shallow level's depth isn't the hybrid's own, since the model takes its mass and permittivity from the study in r²SCAN. In our tests on nine oxides of Zn, Cd or main-group metals, DD-RSH-CAM's gap was always wider than the measured one, by 0.7 eV on average. So this gap may be too wide, and levels may lie nearer one edge or both than is given."], "on_the_method": {"known_error": "This sort of defect wasn't checked systematically, but donors' levels deeper than 0.1 eV were 0.4 eV from measured ones on average, and anion vacancies' 0.2 eV."}}, "run_times": {"this_property": ["Our DFT code, r²SCAN DFPT permittivity and Born charges with their ground state (18 atoms, 32 k-points, further k-points of its own for the field's response): 27 s on 16 vCPUs (Intel Xeon).", "Our DFT code, RPA@r²SCAN dielectric matrix at one q-point with its ground state (18 atoms, 4 k-points, 1,503 empty bands, 150 eV screening cutoff): 59 s on 16 vCPUs (AMD EPYC).", "Our DFT code, DD-RSH-CAM single point (18 atoms, 32 k-points): 3.1 min on 16 vCPUs (Intel Xeon).", "Our DFT code, DD-RSH-CAM's screened stand-in single point with band energies (18 atoms, 32 k-points, bands at 1 k-point): 3.6 min on 16 vCPUs (AMD EPYC).", "Our DFT code, r²SCAN single point (18 atoms, 32 k-points): 11 s on 4 vCPUs (AMD EPYC 9R14).", "Our DFT code, HSE06 single point with band energies (18 atoms, 32 k-points, bands at 1 k-point): 6.8 min on 16 vCPUs (AMD EPYC).", "Our DFT code, r²SCAN single point with band energies (18 atoms, 60 k-points, bands at 4 k-points): 9 s on 16 vCPUs (AMD EPYC).", "Our DFT code, r²SCAN DFPT Γ-point phonons, permittivity and Born charges with their ground state (18 atoms, 32 k-points, further k-points of its own for the field's response): 52 s on 16 vCPUs (AMD EPYC).", "pydefect, finite-size charge corrections, 7 runs: 2 to 3 s each on 4 vCPUs, summing to 15 s.", "Its runs, timed or not, include those on the perfect crystal, and the semilocal search for the defect's structures."]}}